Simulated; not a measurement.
{"material": "amorphous SiO₂/largely crystalline HfO₂ with an oxide layer of 50% Be and 50% Zr", "family": "dipole layers between amorphous silica and largely crystalline hafnia", "design": {"dopant": "Zr", "codopant": "Be", "share": 50}, "added_cations_1e14_per_cm2": {"Be": 3.63, "Zr": 3.63}, "method": "Learned potentials made this structure. NEP89 quenched the two films, and PET-MAD relaxed them, and then, with every mass set to 25 u, melted the middle of the stack at 5000 K, held it at 3200 K for 4.5 ps, cooled it to 1400 K in 9 ps and then to 100 K, and relaxed it. r²SCAN at 500 eV (PAW, Γ point, dipole correction) then relaxed it for up to 12 steps, towards 0.12 eV/Å. Atoms tagged 0 stayed where the potentials put them, and those tagged 2 moved as one body. The undoped stacks' and crystalline oxides' values were calculated beforehand in the DFT code, with the same PAW files. A threshold shift is the vacuum step of a blank, which is the same stack with a layer of HfO₂, less this stack's.", "check_against_measurements": "This method missed its check: for six elements, differences between mean shifts were 0.32 V off, where 0.25 was allowed and predicting no change gives 0.44. That supports a large change's direction, and not its size. The other quantities are unchecked. No measured shift was compared for Be. No measured shift was compared for Zr.", "limits": "There is no silicon channel, gate metal or fixed charge, and the layer was put at the interface by hand. The potentials have no explicit long-range electrostatics. PET-MAD's energies favour large dipoles more than r²SCAN's do, so it probably exaggerates differences between layers. The slab's free faces can set its gap. The melt's height is fixed by an assumed volume for each oxide, which the added thickness mostly repeats.", "note": "This is one small glass. Its step scatters from glass to glass by 0.6 to 1.2 V, depending on the layer, so only the mean of many is a prediction. A state's shares are as the DFT code divides it among the atoms, and another division would give other shares.", "zero_of_the_shifts": "The blank only adds HfO₂ to HfO₂, which should shift nothing, yet its vacuum step lies 0.26 ± 0.05 V from that of the stack with no layer, for an unknown cause. So the zero of these shifts is unsure by about that much, and those from the blank were mostly more negative than the measured ones.", "threshold_shift_of_all_cells_V": {"mean": 0.034, "standard_error": 0.067, "cells": 128, "mean_from_the_stack_with_no_layer": 0.299}, "r2SCAN": {"vacuum_step_hafnia_less_silica_eV": -1.564, "slab_gap_eV": 3.925, "highest_filled_state_shares": {"Si": 0.0, "O": 0.94, "Hf": 0.05, "Be": 0.01, "Zr": 0.0}, "lowest_empty_state_shares": {"Si": 0.0, "O": 0.4, "Hf": 0.58, "Be": 0.0, "Zr": 0.02}, "threshold_shift_V": 0.323, "largest_force_left_eV_per_angstrom": 0.098, "dopants": {"Be": {"effective_coordination_number": 3.25, "oxygen_bond_angstrom": 1.577, "share_of_its_oxygens_on_Si": 0.43, "share_of_its_oxygens_on_Hf": 0.79}, "Zr": {"effective_coordination_number": 5.13, "oxygen_bond_angstrom": 2.062, "share_of_its_oxygens_on_Si": 0.41, "share_of_its_oxygens_on_Hf": 0.68}}, "Si_O_Si_bridges": 37, "oxygens_on_one_Si": 22, "O_O_bonds": 0}, "structure_from_the_learned_potentials": {"cell_angstrom": [10.5, 10.5, 28.0], "elements": "Si Si O O O O Si Si O Si Si Si O O Si O O O O O Si Si Si O Si Si O O Si Si O Si O O O O O Si Si O O O O O O O O O O O Si O Si O O O Si O O O Si O O O O O O O O Si Si O O O O O Hf Hf Hf O O O Hf O O O O O Hf O Hf O Hf O O O O Hf O O Hf O Hf Hf Hf O O Hf Hf O Hf O O O O O Hf O O O O O Hf Hf Hf O Hf O Hf O O O O O O Hf O O O O O Hf O Hf O O Be O O Zr Be O Be O Zr Be O Zr O O O O O Zr", "tags": "11101110100010000010101010011111000100001110011001001010010111100110010111211111121212222121212112221222111211222212111221212112221111222222112111111111111111111111", "positions_angstrom": [[3.782, 1.515, 14.523], [8.126, 1.034, 9.008], [2.038, 5.826, 9.445], [2.651, 1.291, 7.041], [2.667, 1.411, 13.314], [0.341, 9.649, 11.702], [1.671, 8.789, 12.187], [8.625, 1.405, 5.932], [7.768, 6.796, 12.24], [2.862, 2.906, 6.972], [1.826, 6.92, 8.325], [10.411, 3.842, 5.882], [7.382, 5.407, 16.13], [6.499, 3.457, 7.205], [7.624, 4.631, 7.249], [4.256, 3.054, 6.05], [7.015, 5.874, 6.425], [8.949, 10.359, 5.509], [3.648, 4.478, 10.956], [7.37, 8.236, 5.384], [0.249, 0.449, 10.769], [3.783, 0.12, 7.079], [2.53, 4.306, 9.782], [3.461, 9.398, 6.048], [6.862, 7.849, 11.449], [7.291, 8.768, 8.59], [8.755, 1.414, 7.575], [9.919, 5.445, 13.195], [1.06, 1.717, 13.426], [7.724, 3.88, 10.047], [0.346, 1.751, 11.868], [6.901, 6.954, 16.197], [2.096, 7.242, 5.178], [6.136, 8.044, 7.7], [7.091, 1.838, 5.446], [4.009, 6.625, 13.497], [9.135, 4.276, 6.795], [0.604, 6.722, 5.666], [6.324, 7.329, 6.236], [3.176, 3.6, 8.43], [6.226, 5.003, 13.615], [5.429, 7.147, 11.097], [7.416, 2.355, 9.617], [7.843, 4.937, 8.813], [9.776, 2.42, 5.3], [7.576, 8.137, 10.021], [1.553, 8.418, 8.908], [1.421, 3.504, 6.465], [3.222, 7.095, 7.501], [9.086, 3.854, 11.01], [3.409, 7.758, 6.023], [8.639, 8.682, 7.631], [0.46, 6.577, 13.535], [4.869, 7.239, 5.514], [2.832, 9.098, 11.056], [10.0, 7.893, 5.401], [8.78, 8.806, 5.982], [1.499, 0.409, 9.734], [7.026, 10.352, 8.838], [6.672, 4.428, 11.143], [3.094, 6.424, 14.772], [0.21, 0.677, 14.369], [3.558, 5.161, 15.744], [5.224, 0.85, 6.854], [3.758, 9.966, 8.54], [0.851, 3.166, 14.06], [1.23, 3.53, 10.269], [0.204, 5.249, 5.045], [0.657, 6.54, 7.283], [2.485, 9.6, 9.532], [5.748, 2.313, 6.333], [9.344, 0.643, 10.022], [1.146, 5.881, 19.34], [9.945, 10.43, 16.694], [7.863, 2.43, 22.949], [7.684, 0.426, 14.813], [8.13, 4.868, 12.692], [4.28, 3.682, 18.844], [5.001, 7.762, 18.638], [0.807, 5.266, 16.868], [3.971, 1.614, 18.457], [2.613, 5.934, 22.943], [1.975, 6.865, 17.772], [10.304, 2.432, 22.892], [9.265, 9.253, 19.041], [7.865, 5.928, 22.944], [2.606, 9.433, 22.947], [10.258, 7.685, 20.936], [9.009, 7.681, 22.522], [7.732, 7.772, 17.31], [6.422, 9.429, 21.422], [0.914, 2.321, 19.356], [9.01, 0.678, 22.524], [6.596, 6.189, 19.284], [7.535, 4.176, 21.133], [9.024, 5.494, 18.577], [5.457, 4.093, 17.244], [3.756, 0.681, 22.522], [5.008, 0.68, 20.938], [7.538, 0.677, 21.136], [9.155, 1.443, 15.673], [5.009, 7.679, 20.935], [3.756, 7.682, 22.519], [3.759, 4.182, 22.524], [2.058, 1.429, 17.72], [6.31, 9.229, 19.4], [2.422, 10.279, 16.473], [1.173, 5.934, 21.416], [0.97, 9.233, 15.393], [3.892, 5.741, 18.401], [6.423, 5.928, 21.421], [7.536, 7.681, 21.134], [5.008, 4.18, 20.939], [10.26, 0.681, 20.936], [5.353, 6.869, 16.769], [10.305, 5.933, 22.889], [1.725, 3.918, 15.725], [3.143, 8.225, 18.644], [0.381, 2.552, 16.748], [2.286, 7.685, 21.128], [2.288, 0.684, 21.131], [2.464, 3.576, 17.89], [6.422, 2.427, 21.422], [9.518, 0.876, 18.974], [1.17, 9.434, 21.417], [7.879, 2.908, 16.512], [5.844, 0.544, 18.603], [10.3, 9.434, 22.892], [1.173, 2.433, 21.419], [2.611, 2.433, 22.948], [8.999, 2.917, 18.85], [2.958, 2.19, 15.772], [1.677, 5.701, 14.295], [6.217, 2.687, 19.26], [5.047, 9.429, 22.89], [9.01, 4.178, 22.52], [5.053, 2.429, 22.896], [5.055, 5.933, 22.895], [7.858, 9.43, 22.955], [2.287, 4.183, 21.133], [2.665, 7.615, 15.79], [8.437, 7.388, 19.071], [10.259, 4.179, 20.934], [7.516, 4.104, 18.124], [5.03, 9.69, 17.3], [8.127, 3.218, 13.961], [10.477, 9.363, 17.968], [10.45, 7.744, 14.517], [1.197, 7.231, 12.226], [6.353, 9.665, 14.216], [3.909, 9.933, 16.273], [2.062, 9.236, 13.674], [4.6, 5.466, 16.954], [5.066, 2.447, 14.264], [4.945, 5.524, 12.027], [0.044, 3.249, 11.064], [6.595, 9.212, 12.327], [6.531, 3.632, 15.049], [6.793, 7.904, 14.899], [0.902, 10.468, 18.681], [0.561, 8.156, 17.252], [7.691, 0.736, 18.024], [4.47, 0.012, 14.844], [0.251, 4.155, 18.59]]}, "structure_after_r2SCAN": {"cell_angstrom": [10.5, 10.5, 28.0], "elements": "Si Si O O O O Si Si O Si Si Si O O Si O O O O O Si Si Si O Si Si O O Si Si O Si O O O O O Si Si O O O O O O O O O O O Si O Si O O O Si O O O Si O O O O O O O O Si Si O O O O O Hf Hf Hf O O O Hf O O O O O Hf O Hf O Hf O O O O Hf O O Hf O Hf Hf Hf O O Hf Hf O Hf O O O O O Hf O O O O O Hf Hf Hf O Hf O Hf O O O O O O Hf O O O O O Hf O Hf O O Be O O Zr Be O Be O Zr Be O Zr O O O O O Zr", "tags": "11101110100010000010101010011111000100001110011001001010010111100110010111211111121212222121212112221222111211222212111221212112221111222222112111111111111111111111", "positions_angstrom": [[3.739, 1.361, 14.428], [8.123, 1.023, 8.996], [2.046, 5.823, 9.44], [2.651, 1.291, 7.041], [2.647, 1.282, 13.196], [0.336, 9.583, 11.632], [1.66, 8.714, 12.123], [8.625, 1.405, 5.932], [7.717, 6.666, 12.197], [2.862, 2.906, 6.972], [1.826, 6.92, 8.325], [10.411, 3.842, 5.882], [7.331, 5.221, 16.064], [6.499, 3.457, 7.205], [7.624, 4.631, 7.249], [4.256, 3.054, 6.05], [7.015, 5.874, 6.425], [8.949, 10.359, 5.509], [3.65, 4.444, 10.946], [7.37, 8.236, 5.384], [0.245, 0.392, 10.714], [3.783, 0.12, 7.079], [2.524, 4.303, 9.776], [3.461, 9.398, 6.048], [6.861, 7.767, 11.409], [7.291, 8.768, 8.59], [8.755, 1.414, 7.575], [9.938, 5.322, 13.059], [1.051, 1.611, 13.329], [7.722, 3.846, 10.015], [0.338, 1.693, 11.795], [6.839, 6.769, 16.106], [2.096, 7.242, 5.178], [6.136, 8.044, 7.7], [7.091, 1.838, 5.446], [4.038, 6.561, 13.458], [9.135, 4.276, 6.795], [0.604, 6.722, 5.666], [6.324, 7.329, 6.236], [3.176, 3.6, 8.43], [6.21, 4.848, 13.582], [5.425, 7.093, 11.021], [7.39, 2.332, 9.582], [7.843, 4.937, 8.813], [9.776, 2.42, 5.3], [7.598, 8.115, 10.008], [1.542, 8.417, 8.895], [1.421, 3.504, 6.465], [3.222, 7.095, 7.501], [9.076, 3.78, 10.974], [3.409, 7.758, 6.023], [8.639, 8.682, 7.631], [0.465, 6.466, 13.414], [4.869, 7.239, 5.514], [2.842, 9.064, 11.03], [10.0, 7.893, 5.401], [8.78, 8.806, 5.982], [1.511, 0.395, 9.706], [7.026, 10.352, 8.838], [6.667, 4.354, 11.119], [3.088, 6.297, 14.696], [0.177, 0.571, 14.248], [3.532, 4.981, 15.61], [5.224, 0.85, 6.854], [3.758, 9.966, 8.54], [0.838, 3.058, 13.961], [1.224, 3.534, 10.264], [0.204, 5.249, 5.045], [0.657, 6.54, 7.283], [2.49, 9.585, 9.517], [5.748, 2.313, 6.333], [9.34, 0.604, 9.983], [1.045, 5.7, 19.233], [9.819, 10.365, 16.59], [7.726, 2.214, 22.843], [7.634, 0.309, 14.732], [8.124, 4.746, 12.674], [4.17, 3.501, 18.728], [4.887, 7.543, 18.53], [0.748, 5.124, 16.756], [3.838, 1.439, 18.366], [2.476, 5.719, 22.836], [1.854, 6.729, 17.672], [10.168, 2.217, 22.786], [9.177, 9.039, 18.911], [7.728, 5.713, 22.838], [2.469, 9.218, 22.84], [10.122, 7.47, 20.829], [8.872, 7.466, 22.415], [7.632, 7.577, 17.25], [6.286, 9.214, 21.315], [0.827, 2.144, 19.246], [8.873, 0.463, 22.418], [6.486, 5.945, 19.18], [7.399, 3.961, 21.026], [8.937, 5.306, 18.489], [5.367, 3.903, 17.136], [3.62, 0.465, 22.416], [4.872, 0.464, 20.831], [7.401, 0.462, 21.03], [9.11, 1.415, 15.492], [4.872, 7.463, 20.829], [3.62, 7.467, 22.413], [3.622, 3.966, 22.417], [1.938, 1.253, 17.606], [6.176, 9.004, 19.304], [2.328, 10.113, 16.363], [1.036, 5.719, 21.31], [0.847, 9.143, 15.284], [3.788, 5.562, 18.267], [6.286, 5.713, 21.314], [7.4, 7.465, 21.028], [4.872, 3.964, 20.832], [10.123, 0.465, 20.83], [5.285, 6.672, 16.652], [10.169, 5.718, 22.783], [1.699, 3.794, 15.63], [3.044, 8.046, 18.571], [0.299, 2.433, 16.625], [2.15, 7.469, 21.021], [2.151, 0.468, 21.024], [2.366, 3.407, 17.766], [6.285, 2.211, 21.316], [9.376, 0.679, 18.854], [1.033, 9.219, 21.31], [7.766, 2.705, 16.459], [5.683, 0.322, 18.522], [10.164, 9.219, 22.785], [1.037, 2.217, 21.312], [2.475, 2.218, 22.841], [8.904, 2.723, 18.745], [2.894, 2.029, 15.662], [1.678, 5.6, 14.177], [6.084, 2.5, 19.164], [4.911, 9.214, 22.783], [8.873, 3.962, 22.413], [4.917, 2.214, 22.789], [4.918, 5.718, 22.789], [7.721, 9.214, 22.848], [2.151, 3.967, 21.026], [2.65, 7.456, 15.74], [8.339, 7.192, 18.997], [10.123, 3.963, 20.827], [7.415, 3.915, 18.074], [4.922, 9.488, 17.182], [8.157, 3.078, 13.957], [10.365, 9.209, 17.839], [10.41, 7.618, 14.39], [1.196, 7.152, 12.119], [6.317, 9.519, 14.186], [3.802, 9.726, 16.151], [2.02, 9.126, 13.625], [4.528, 5.279, 16.845], [5.035, 2.28, 14.184], [4.973, 5.473, 11.98], [0.039, 3.209, 11.042], [6.605, 9.121, 12.303], [6.471, 3.468, 14.996], [6.789, 7.732, 14.818], [0.788, 10.283, 18.574], [0.459, 8.02, 17.106], [7.527, 0.522, 18.039], [4.401, -0.14, 14.768], [0.158, 3.973, 18.467]]}, "run_times": ["melt and quench of 2 cells with the learned potential PET-MAD, 64 runs (164 atoms): 2,131 to 5,766 s each on 4 vCPUs (AMD EPYC, Intel Xeon).", "r²SCAN relaxation, 128 runs (164 atoms): 101 to 643 s each on 16 vCPUs (AMD EPYC, Intel Xeon).", "HSE06 single point, 4 runs (164 atoms): 531 to 794 s each on 16 vCPUs (AMD EPYC, Intel Xeon)."]}